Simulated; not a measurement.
{"formula": "BaIn2O4", "space_group": "P2_1/c", "property": "point defect", "of": {"defect": "interstitial In"}, "method": {"name": "DD-RSH-CAM supercell at one k-point, with the atoms relaxed from where r²SCAN left them after a search in PBEsol, and corrected for its size, with r²SCAN's changes of energy in a larger supercell of 224 atoms", "program": "VASP 6.6.1, with our DFT code for the band gap and the permittivities, and pydefect 0.10.1 for the correction", "known_error": "This sort of defect wasn't checked systematically, but donors' levels deeper than 0.1 eV were 0.4 eV from measured ones on average, and anion vacancies' 0.2 eV; those tests had no larger supercell and no relaxation in the hybrid."}, "notes": ["Charges from +3 to +1 were calculated, in a supercell of 112 atoms whose images lie 11.7 Å apart. There, at one mean-value k-point, away from Γ, VASP relaxed 65 defect structures with PBEsol, and then, with r²SCAN, the best at each charge that the defect held. A relaxation stops, often at its first step in the second functional, once it is predicted to gain under 4 meV more in the first or 8 meV in the second, and that gain is counted. One that runs out of steps may have up to 50 meV left. The size correction (after Kumagai and Oba) uses a static permittivity of 16 to 33 by axis.", "Only its likeliest places were calculated, so a lower one may have been missed. Only the nearest neighbours are listed, so longer bonds may be left out.", "In our tests on nine oxides of Zn, Cd or main-group metals, DD-RSH-CAM's gap was always wider than the measured one, by 0.7 eV on average. So this gap may be too wide, and levels may lie nearer one edge or both than is given.", "The remaining notes are on the crystal's structure and ground state.", "The gap of an oxide of Zn, Cd, In or tetravalent Sn in r²SCAN is often half the real one."], "caution": "Some of these results are doubtful; see the notes after them.", "structure": {"cell": {"a": 10.424, "b": 5.847, "c": 14.478, "beta": 110.06}, "sites": [["Ba", "4e", 0.0799, 0.2438, 0.4384], ["Ba", "4e", 0.2461, 0.7436, 0.3092], ["In", "4e", 0.0821, 0.2433, 0.1864], ["In", "4e", 0.2729, 0.7496, 0.5701], ["In", "4e", 0.3784, 0.2457, 0.6929], ["In", "4e", 0.4445, 0.2462, 0.4462], ["O", "4e", 0.0089, 0.0175, 0.2677], ["O", "4e", 0.0914, 0.6948, 0.4463], ["O", "4e", 0.1881, 0.0419, 0.6149], ["O", "4e", 0.2155, 0.5069, 0.6543], ["O", "4e", 0.2833, 0.2025, 0.8168], ["O", "4e", 0.367, 0.5755, 0.9803], ["O", "4e", 0.419, 0.0523, 0.065], ["O", "4e", 0.4614, 0.5958, 0.1917]], "relaxed_in": "r²SCAN", "starting_structure": "a calculated one from the Materials Project"}, "values": {"host_band_gap_eV": 3.91, "stable_charges": null, "transition_levels": [{"charges": "+3/+1", "above_valence_band_eV": 2.81, "below_conduction_band_eV": 1.11}, {"charges": "+1/0", "above_valence_band_eV": null, "below_conduction_band_eV": null}]}, "ground_state": {"method": "r²SCAN", "program": "our DFT code", "energy_above_hull_meV_per_atom": 20, "magnetic_order": "none"}, "notes_on_the_results": {"notes": ["VASP then relaxed the perfect cell and four of the defect's structures in DD-RSH-CAM, on the same lattice. The perfect cell's atoms moved by up to 0.10 Å, which gained 0.21 eV, and the defect's structures were given the same moves beforehand. The valence-band top is the perfect cell's highest level, moved by r²SCAN's step from its k-point to the true top. The gap of 3.91 eV is DD-RSH-CAM's by our DFT code on r²SCAN's structure, plus the 0.16 eV by which relaxing widened it at the cell's k-point. DD-RSH-CAM's share of exact exchange falls from 100% at short range to 23% at long range, which is the inverse of the crystal's electronic permittivity, and is half way between at 0.3 Å.", "The study in r²SCAN has these doubts. No charge more negative than +1 was calculated. The defect may rearrange again to take more carriers, so which of those are stable isn't known. The hybrid started only from its structures, so a level beside a charge of 0 isn't settled here either.", "With r²SCAN, VASP also relaxed the states that are stable or nearly so in a larger supercell, of 224 atoms whose images lie 14.7 Å apart, and corrected them likewise. That changed their energies by +0.27 eV at +3 and −0.09 eV at +1. DD-RSH-CAM wasn't run in that cell, and its energies at those charges are given the same changes. A still larger cell might move a level by up to as much again, either way.", "Not every state passed its checks in the larger supercell: at a charge of +2, a carrier that was held in the first cell didn't stay localised there (in the form with the electron trapped). So that cell gives no settled energy at a charge of +2. Any figure for that charge is only rough, and takes its change from the nearest states that passed, as +0.27 eV at +2.", "At so high a charge as +3, a cell of twice the volume isn't known to be more accurate than the first, so what rests on its change there is less sure.", "As the Fermi level rises through the gap, the defect's charge seems to go from +3 to +1, then 0. (+3/+1) lies 2.81 eV above the valence-band top and 1.11 eV below the conduction-band bottom. It takes more than one electron at once, but the energy at a charge of +2 isn't settled, so a negative U isn't shown. (+1/0) is shallow: no supercell had that charge, and a hydrogen-like model with a calculated band mass of 0.29 free-electron masses binds it by under 0.01 eV. No negative state was found to be stable in the gap.", "At a charge of +3, it has 5 O at 2.03 to 2.24 Å, and one Ba atom has moved 1.7 Å away from it. At a charge of +1, it has 3 O at 2.03 to 2.16 Å, and one O atom has moved 1.3 Å away from it.", "The defect's own relaxation in DD-RSH-CAM gained 0.35 eV at +3, 0.43 eV at +2 and 0.34 eV at +1.", "No run was made at a charge of 0, so a deeper state there isn't ruled out. No run was made at a negative charge, since the search stops where PBEsol shows no level of the defect's own for more electrons, so such a state isn't ruled out.", "The remaining notes are on the crystal's structure and ground state.", "The crystal lies 20 meV per atom above another structure of this formula, one from OQMD in space group P2_1/m."]}, "run_times": {"this_property": ["Our DFT code, r²SCAN DFPT permittivity and Born charges with their ground state (56 atoms, 18 k-points, further k-points of its own for the field's response): 5.7 min on 16 vCPUs (AMD EPYC).", "Our DFT code, RPA@r²SCAN dielectric matrix at one q-point with its ground state (56 atoms, 2 k-points, 3,458 empty bands, 100 eV screening cutoff): 11 min on 16 vCPUs (Intel Xeon).", "Our DFT code, DD-RSH-CAM single point (56 atoms, 12 k-points): 4.3 min on 32 vCPUs (AMD EPYC).", "Our DFT code, DD-RSH-CAM's screened stand-in single point with band energies (56 atoms, 12 k-points, bands at 7 k-points): 6.8 min on 32 vCPUs (AMD EPYC).", "Our DFT code, r²SCAN single point (56 atoms, 12 k-points): 59 s on 4 vCPUs (Intel Xeon Platinum 8124M).", "Our DFT code, HSE06 single point with band energies (56 atoms, 12 k-points, bands at 7 k-points): 13 min on 32 vCPUs (Intel Xeon).", "Our DFT code, r²SCAN single point with band energies (56 atoms, 30 k-points, bands at 4 k-points): 38 s on 4 vCPUs (Intel Xeon 6975P-C).", "Our DFT code, r²SCAN DFPT Γ-point phonons, permittivity and Born charges with their ground state (56 atoms, 18 k-points, further k-points of its own for the field's response): 10 min on 16 vCPUs (AMD EPYC).", "pydefect, finite-size charge corrections, 79 runs: 2 to 9 s each on 4 vCPUs, summing to 3.1 min.", "Its runs, timed or not, include those on the perfect crystal, and the semilocal search for the defect's structures."]}}